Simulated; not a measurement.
{"material": "amorphous SiO₂/largely crystalline HfO₂ with an oxide layer of 75% Gd and 25% Ba", "family": "dipole layers between amorphous silica and largely crystalline hafnia", "design": {"dopant": "Ba", "codopant": "Gd", "share": 75}, "added_cations_1e14_per_cm2": {"Ba": 1.81, "Gd": 5.44}, "method": "Learned potentials made this structure. NEP89 quenched the two films, and PET-MAD relaxed them, and then, with every mass set to 25 u, melted the middle of the stack at 5000 K, held it at 3200 K for 4.5 ps, cooled it to 1400 K in 9 ps and then to 100 K, and relaxed it. r²SCAN in VASP at 420 eV (PAW, Γ point, dipole correction) then relaxed it for up to 12 steps, towards 0.12 eV/Å. Atoms tagged 0 stayed where the potentials put them, and those tagged 2 moved as one body. A threshold shift is the vacuum step of a blank, which is the same stack with a layer of HfO₂, less this stack's. The learned potential is poor for open 4f shells, so it melted Y in place of Gd, and only the DFT relaxation tells the two apart. There Gd is trivalent, with its 4f electrons held in the core, so their levels are left out of the gap. Our DFT code has no PAW file of Eu, Gd or Yb with 4f in the core, so VASP calculated these cells. The undoped ones are our DFT code's.", "check_against_measurements": "This method missed its check: for six elements, differences between mean shifts were 0.32 V off, where 0.25 was allowed and predicting no change gives 0.44. That supports a large change's direction, and not its size. The other quantities are unchecked. No measured shift was compared for Ba. Measured with Gd alone, in other stacks: about −0.35 V from a cap of unknown dose, though +0.11 V without the gate's silicon overlayer (Caraveo-Frescas et al., Applied Physics Letters, 2012).", "limits": "There is no silicon channel, gate metal or fixed charge, and the layer was put at the interface by hand. The potentials have no explicit long-range electrostatics. PET-MAD's energies favour large dipoles more than r²SCAN's do, so it probably exaggerates differences between layers. The slab's free faces can set its gap. The melt's height is fixed by an assumed volume for each oxide, which the added thickness mostly repeats.", "note": "This is one small glass. Its step scatters from glass to glass by 0.6 to 1.2 V, depending on the layer, so only the mean of many is a prediction. A state's shares are of its weight inside VASP's PAW spheres, and another division would give other shares.", "zero_of_the_shifts": "The blank only adds HfO₂ to HfO₂, which should shift nothing, yet its vacuum step lies 0.26 ± 0.05 V from that of the stack with no layer, for an unknown cause. So the zero of these shifts is unsure by about that much, and those from the blank were mostly more negative than the measured ones.", "threshold_shift_of_all_cells_V": {"mean": -0.857, "standard_error": 0.074, "cells": 128, "mean_from_the_stack_with_no_layer": -0.592}, "r2SCAN": {"vacuum_step_hafnia_less_silica_eV": -0.94, "slab_gap_eV": 4.315, "highest_filled_state_shares": {"O": 0.92, "Si": 0.0, "Hf": 0.04, "Gd": 0.04, "Ba": 0.0}, "lowest_empty_state_shares": {"O": 0.14, "Si": 0.0, "Hf": 0.84, "Gd": 0.01, "Ba": 0.0}, "threshold_shift_V": -0.619, "largest_force_left_eV_per_angstrom": 0.156, "dopants": {"Ba": {"effective_coordination_number": 4.4, "oxygen_bond_angstrom": 2.694, "share_of_its_oxygens_on_Si": 0.75, "share_of_its_oxygens_on_Hf": 0.25}, "Gd": {"effective_coordination_number": 5.48, "oxygen_bond_angstrom": 2.27, "share_of_its_oxygens_on_Si": 0.46, "share_of_its_oxygens_on_Hf": 0.58}}, "Si_O_Si_bridges": 41, "oxygens_on_one_Si": 14, "O_O_bonds": 0}, "structure_from_the_learned_potentials": {"cell_angstrom": [10.5, 10.5, 30.0], "elements": "O O Si O O O O Si Si O O Si O O O Si O O Si Si Si O O Si O O O Si O O Si Si O O O O O Si Si O O O Si Si O O Si O O Si O O O O O O O O O Si O Si Si O O O O Si Si O O Si O Hf O Hf O Hf Hf O O Hf Hf O O O O Hf O O O O O O O Hf O Hf O Hf O Hf O O Hf O O Hf O O O Hf O Hf O O O O O Hf O O O Hf O O O O Hf Hf O Hf Hf Hf O O O Hf O O O O O Hf Gd O Gd Gd Gd O Ba O O O O O Gd Gd O O Ba O O", "tags": "0111010001010011100100100000110011000100101011101110101000011010111101111122111211212222112221121111121221112222222211111211121212211212222112221111111111111111111", "positions_angstrom": [[2.293, 9.936, 7.449], [7.837, 0.485, 10.146], [6.045, 7.941, 12.188], [3.171, 4.555, 11.325], [10.026, 10.475, 7.654], [9.691, 5.911, 12.305], [7.614, 9.796, 6.345], [3.198, 8.731, 6.855], [0.568, 2.601, 8.922], [6.711, 3.959, 13.33], [9.346, 1.275, 5.557], [6.452, 10.139, 10.063], [1.461, 1.271, 8.93], [9.196, 4.045, 5.689], [5.513, 2.707, 11.543], [6.831, 6.003, 10.022], [5.784, 6.55, 11.174], [6.15, 9.936, 8.501], [1.002, 10.329, 8.349], [6.222, 4.713, 14.692], [3.392, 6.002, 7.731], [3.493, 7.612, 8.007], [4.953, 5.663, 14.301], [0.441, 7.893, 6.054], [5.853, 1.203, 6.539], [0.282, 7.858, 7.696], [1.754, 5.787, 7.797], [6.083, 5.442, 6.996], [7.118, 7.742, 13.348], [5.104, 0.355, 10.656], [0.398, 6.431, 8.506], [9.341, 2.633, 6.478], [7.105, 4.476, 10.552], [3.558, 2.426, 9.882], [2.081, 8.043, 5.782], [0.166, 2.857, 7.38], [4.703, 9.292, 6.373], [3.014, 3.962, 9.873], [6.062, 10.117, 6.884], [10.09, 9.16, 5.473], [1.921, 1.73, 18.555], [6.029, 2.026, 9.0], [0.185, 5.802, 13.636], [9.2, 10.286, 6.249], [0.827, 9.503, 9.743], [1.423, 3.801, 9.556], [0.398, 9.696, 11.304], [9.614, 5.577, 7.911], [10.047, 0.615, 11.548], [6.908, 3.466, 11.82], [9.705, 2.445, 9.781], [6.267, 6.156, 8.439], [0.145, 4.2, 14.004], [4.55, 5.86, 6.53], [1.56, 9.874, 12.364], [10.116, 6.56, 5.542], [7.469, 5.895, 6.223], [5.995, 3.833, 7.0], [8.076, 2.392, 7.458], [5.016, 1.901, 10.243], [6.653, 8.892, 11.014], [9.087, 5.544, 6.334], [8.904, 1.481, 10.794], [3.85, 4.76, 8.701], [9.868, 8.46, 11.605], [1.691, 6.332, 13.288], [8.25, 6.784, 10.204], [9.609, 6.947, 11.088], [6.465, 2.39, 7.482], [8.175, 2.451, 11.872], [0.362, 6.573, 10.081], [1.003, 5.552, 17.434], [6.437, 4.694, 20.904], [9.753, 3.335, 18.857], [4.687, 0.55, 22.517], [8.179, 1.812, 24.096], [5.556, 3.994, 16.004], [1.264, 0.67, 20.401], [9.823, 8.455, 18.8], [6.425, 2.963, 24.525], [0.828, 6.964, 18.259], [1.195, 0.542, 16.997], [9.926, 4.397, 22.994], [7.62, 2.225, 16.259], [4.687, 5.799, 22.512], [9.932, 0.521, 24.47], [1.176, 0.555, 22.513], [4.681, 7.059, 24.093], [1.343, 4.52, 18.785], [4.454, 4.577, 18.512], [9.935, 8.212, 24.523], [8.183, 8.528, 22.71], [4.684, 8.526, 22.705], [6.484, 10.384, 20.916], [4.828, 9.718, 18.863], [4.68, 1.812, 24.096], [10.119, 1.885, 20.255], [3.115, 3.21, 19.359], [7.946, 1.867, 18.887], [8.045, 5.779, 20.338], [7.07, 9.68, 16.561], [1.177, 1.812, 24.095], [10.078, 2.072, 17.247], [1.176, 3.279, 22.704], [1.179, 7.062, 24.09], [2.976, 9.846, 20.73], [2.852, 4.622, 20.844], [1.104, 5.988, 20.384], [6.436, 0.521, 24.468], [4.679, 3.273, 22.701], [2.929, 5.77, 24.456], [9.932, 9.649, 22.997], [8.175, 5.805, 22.513], [2.928, 4.392, 22.991], [8.177, 3.278, 22.706], [1.171, 5.803, 22.51], [1.528, 1.018, 15.161], [9.79, 7.114, 20.325], [4.878, 2.104, 19.131], [6.42, 8.328, 18.021], [1.044, 9.727, 18.961], [2.93, 8.21, 24.522], [2.945, 1.877, 20.851], [4.654, 0.558, 20.381], [10.132, 4.779, 17.087], [6.43, 5.77, 24.469], [6.685, 7.157, 19.771], [6.43, 8.211, 24.527], [8.332, 0.573, 17.16], [6.435, 9.645, 22.999], [8.187, 0.554, 22.515], [3.019, 8.744, 18.794], [8.36, 0.595, 20.449], [6.428, 4.396, 22.996], [2.54, 9.46, 16.96], [9.927, 2.963, 24.523], [2.93, 0.52, 24.464], [8.181, 7.059, 24.097], [2.928, 2.961, 24.521], [4.524, 8.165, 12.658], [9.913, 4.566, 20.726], [1.182, 8.529, 22.699], [9.926, 5.771, 24.466], [2.933, 9.645, 22.996], [3.715, 6.17, 12.583], [6.113, 7.141, 16.489], [6.362, 3.26, 17.947], [7.991, 7.482, 15.336], [4.677, 6.08, 20.232], [9.943, 9.879, 20.889], [1.668, 2.013, 12.931], [8.094, 4.485, 18.746], [8.218, 9.797, 18.92], [2.189, 5.674, 16.398], [8.46, 7.57, 17.686], [7.676, 5.251, 15.21], [4.347, 5.846, 16.617], [9.192, 3.642, 15.526], [2.626, 7.235, 20.248], [4.36, 7.319, 18.297], [1.65, 8.662, 14.59], [10.083, 6.832, 14.753], [9.989, 9.91, 16.792]]}, "structure_after_r2SCAN": {"cell_angstrom": [10.5, 10.5, 30.0], "elements": "O O Si O O O O Si Si O O Si O O O Si O O Si Si Si O O Si O O O Si O O Si Si O O O O O Si Si O O O Si Si O O Si O O Si O O O O O O O O O Si O Si Si O O O O Si Si O O Si O Hf O Hf O Hf Hf O O Hf Hf O O O O Hf O O O O O O O Hf O Hf O Hf O Hf O O Hf O O Hf O O O Hf O Hf O O O O O Hf O O O Hf O O O O Hf Hf O Hf Hf Hf O O O Hf O O O O O Hf Gd O Gd Gd Gd O Ba O O O O O Gd Gd O O Ba O O", "tags": "0111010001010011100100100000110011000100101011101110101000011010111101111122111211212222112221121111121221112222222211111211121212211212222112221111111111111111111", "positions_angstrom": [[2.293, 9.936, 7.449], [7.866, 0.532, 10.113], [6.123, 7.994, 12.147], [3.198, 4.548, 11.329], [10.026, 10.475, 7.654], [9.702, 5.954, 12.287], [7.614, 9.796, 6.345], [3.198, 8.731, 6.855], [0.568, 2.601, 8.922], [6.776, 4.05, 13.291], [9.346, 1.275, 5.557], [6.497, 10.163, 10.049], [1.461, 1.271, 8.93], [9.196, 4.045, 5.689], [5.55, 2.742, 11.526], [6.873, 6.024, 10.0], [5.839, 6.592, 11.146], [6.15, 9.936, 8.501], [1.002, 10.329, 8.349], [6.266, 4.826, 14.628], [3.392, 6.002, 7.731], [3.493, 7.612, 8.007], [5.039, 5.818, 14.202], [0.441, 7.893, 6.054], [5.853, 1.203, 6.539], [0.282, 7.858, 7.696], [1.754, 5.787, 7.797], [6.083, 5.442, 6.996], [7.201, 7.792, 13.294], [5.153, 0.362, 10.669], [0.398, 6.431, 8.506], [9.341, 2.633, 6.478], [7.143, 4.494, 10.516], [3.57, 2.416, 9.895], [2.081, 8.043, 5.782], [0.166, 2.857, 7.38], [4.703, 9.292, 6.373], [3.024, 3.954, 9.878], [6.062, 10.117, 6.884], [10.09, 9.16, 5.473], [2.007, 2.01, 18.455], [6.029, 2.026, 9.0], [0.269, 5.874, 13.557], [9.2, 10.286, 6.249], [0.849, 9.504, 9.739], [1.437, 3.791, 9.563], [0.435, 9.725, 11.3], [9.614, 5.577, 7.911], [10.074, 0.638, 11.535], [6.945, 3.505, 11.799], [9.711, 2.477, 9.78], [6.267, 6.156, 8.439], [0.302, 4.266, 13.879], [4.55, 5.86, 6.53], [1.609, 9.918, 12.342], [10.116, 6.56, 5.542], [7.469, 5.895, 6.223], [5.995, 3.833, 7.0], [8.076, 2.392, 7.458], [5.034, 1.904, 10.254], [6.756, 8.908, 10.965], [9.087, 5.544, 6.334], [8.928, 1.506, 10.797], [3.85, 4.76, 8.701], [9.899, 8.492, 11.598], [1.716, 6.493, 13.171], [8.289, 6.808, 10.17], [9.635, 6.986, 11.069], [6.465, 2.39, 7.482], [8.197, 2.475, 11.87], [0.395, 6.593, 10.076], [1.071, 5.775, 17.324], [6.566, 4.987, 20.809], [9.832, 3.594, 18.776], [4.796, 0.874, 22.412], [8.288, 2.136, 23.991], [5.533, 4.135, 15.916], [1.359, 0.949, 20.308], [9.926, 8.705, 18.673], [6.534, 3.287, 24.42], [0.852, 7.202, 18.098], [1.253, 0.768, 16.935], [10.034, 4.722, 22.889], [7.684, 2.396, 16.175], [4.795, 6.124, 22.406], [10.041, 0.846, 24.365], [1.285, 0.88, 22.408], [4.79, 7.384, 23.988], [1.458, 4.805, 18.696], [4.524, 4.848, 18.424], [10.044, 8.537, 24.418], [8.291, 8.852, 22.605], [4.793, 8.851, 22.6], [6.589, 10.671, 20.824], [4.947, 9.999, 18.794], [4.789, 2.136, 23.991], [10.22, 2.15, 20.158], [3.194, 3.477, 19.282], [8.042, 2.122, 18.808], [8.162, 6.071, 20.234], [7.17, 9.88, 16.494], [1.286, 2.137, 23.99], [10.135, 2.248, 17.189], [1.285, 3.604, 22.598], [1.287, 7.387, 23.985], [3.084, 10.138, 20.637], [2.942, 4.909, 20.755], [1.19, 6.266, 20.29], [6.545, 0.846, 24.363], [4.788, 3.598, 22.596], [3.038, 6.094, 24.35], [10.041, 9.974, 22.892], [8.284, 6.13, 22.408], [3.037, 4.717, 22.886], [8.286, 3.603, 22.6], [1.28, 6.127, 22.405], [1.49, 1.162, 15.082], [9.898, 7.388, 20.222], [4.961, 2.383, 19.07], [6.501, 8.569, 17.94], [1.149, 9.996, 18.881], [3.038, 8.534, 24.416], [3.024, 2.157, 20.762], [4.759, 0.84, 20.3], [10.24, 4.915, 16.999], [6.539, 6.094, 24.364], [6.791, 7.446, 19.695], [6.538, 8.536, 24.422], [8.41, 0.784, 17.099], [6.544, 9.97, 22.894], [8.296, 0.879, 22.409], [3.135, 9.048, 18.709], [8.468, 0.86, 20.356], [6.537, 4.721, 22.89], [2.643, 9.725, 16.883], [10.036, 3.288, 24.418], [3.038, 0.845, 24.358], [8.29, 7.384, 23.992], [3.037, 3.286, 24.416], [4.606, 8.281, 12.583], [10.018, 4.844, 20.615], [1.29, 8.854, 22.594], [10.035, 6.096, 24.36], [3.041, 9.97, 22.891], [3.745, 6.287, 12.49], [6.228, 7.319, 16.45], [6.445, 3.52, 17.862], [8.099, 7.608, 15.289], [4.775, 6.366, 20.131], [10.058, 10.182, 20.81], [1.762, 2.106, 12.843], [8.208, 4.753, 18.663], [8.326, 10.044, 18.849], [2.225, 5.894, 16.248], [8.541, 7.784, 17.641], [7.707, 5.35, 15.2], [4.397, 6.081, 16.518], [9.298, 3.768, 15.411], [2.674, 7.522, 20.085], [4.46, 7.619, 18.195], [1.7, 8.781, 14.599], [10.168, 6.827, 14.737], [10.072, 10.081, 16.763]]}, "run_times": ["melt and quench of 2 cells with the learned potential PET-MAD, 64 runs (163 atoms): 2,073 to 5,103 s each on 4 vCPUs (AMD EPYC, Intel Xeon).", "r²SCAN relaxation in VASP, 128 runs (163 atoms): 1,079 to 4,768 s each on 16 vCPUs (AMD EPYC, Intel Xeon).", "HSE06 single point in VASP, 4 runs (163 atoms): 1,829 to 2,457 s each on 16 vCPUs (AMD EPYC, Intel Xeon)."]}